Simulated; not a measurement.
{"formula": "CrMnRh6", "space_group": "P-6m2", "property": "altermagnetism and spin splitting", "method": {"name": "r²SCAN", "program": "dft", "known_error": "Its classing of a given order agreed with a second analysis for all 137 antiferromagnets in our tests, so it is as sure as the calculated order and structure."}, "notes": ["The remaining notes are on the crystal's structure and ground state.", "r²SCAN puts the magnetic metals Cr, Fe and Co too low in energy beside many of their compounds, so one that has been made can seem unstable, most of all where that element is among its competing phases.", "r²SCAN can give a metal moments that are too large, or that the real one lacks, and can choose the wrong order."], "structure": {"cell": {"a": 5.404, "c": 4.306}, "sites": [["Cr", "1a", 0, 0, 0], ["Mn", "1d", "1/3", "2/3", 0.5], ["Rh", "3j", 0.5, 0.5, 0], ["Rh", "3k", 0.8353, 0.1647, 0.5]], "relaxed_in": "r²SCAN", "starting_structure": "a calculated one from the Open Quantum Materials Database"}, "values": {"is_altermagnet": false, "largest_spin_moment_within_a_sphere_μB": 3.71}, "ground_state": {"method": "r²SCAN", "program": "dft", "energy_above_hull_meV_per_atom": 22, "magnetic_order": "antiferromagnetic"}, "notes_on_the_results": {"notes": ["In the calculated order, spins are opposed in half of the Cr–Mn pairs at 3.79 Å and in all of the Cr–Cr pairs at 4.31 Å. The real crystal's pattern can be another.", "It isn't an altermagnet, since a translation takes one spin's atoms to the other's, which makes the two spins' bands the same at every k-point. None of the orders that were searched is one."]}}